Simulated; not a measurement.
{"formula": "Ba3Si", "space_group": "Pnma", "property": "relaxed structure and formation energy", "method": {"name": "r²SCAN+rVV10", "program": "dft"}, "notes": ["A learned potential took the relaxation's first steps, and DFT finished it. No distortion of lower symmetry was looked for, except any that an order of spins or orbitals brings, so the crystal may be unstable against one.", "The hull is built from a list of measured and predicted phases of these elements, in the same method. Most of those were relaxed by a learned potential and then loosely by DFT, which in a few left the potential's cell as it was.", "The states at the Fermi level are averaged over about 0.1 eV.", "A label such as Ba1 counts that element's sites, in the structure's order.", "The formation energy is relative to bcc Ba and diamond Si.", "Our list of phases has no other structure of this formula, so none was compared."], "values": {"formation_energy_eV_per_atom": -0.277, "energy_above_hull_meV_per_atom": 77, "cohesive_energy_eV_per_atom": 3.15, "band_gap_eV": 0.0, "states_at_fermi_level_per_eV_per_atom": 0.43, "unenhanced_sommerfeld_coefficient_mJ_per_K2_per_mol_of_atoms": 1.01, "density_g_per_cm3": 4.15, "volume_Å3_per_atom": 44.05, "magnetic_order": "none", "dimensions_of_bonding": 3, "is_polar": false, "nearest_neighbours_Å": {"Ba–Si": 3.3}, "neighbours": {"Ba1": "2 Si at 3.33 and 3.34 Å (130° apart) and 8 Ba at 4.01 to 4.35 Å", "Ba2": "3 Si (1 at 3.30, 1 at 3.51 and 1 at 3.92 Å) and 10 Ba at 4.01 to 4.35 Å", "Si": "8 Ba at 3.30 to 3.92 Å [1 more Ba at 4.49 Å]"}, "lowest_mixture_of_other_formulas": [{"formula": "Ba2Si", "space_group": "Pnma", "share_of_atoms": 0.75, "formation_energy_eV_per_atom": -0.471, "structure_is_from": "the Materials Project"}, {"formula": "Ba", "share_of_atoms": 0.25}], "energy_above_that_mixture_meV_per_atom": 77}, "structure": {"cell": {"a": 8.453, "b": 11.126, "c": 7.495}, "sites": [["Ba", "4c", 0.0324, 0.25, 0.1177], ["Ba", "8d", 0.1732, 0.062, 0.6897], ["Si", "4c", 0.4024, 0.25, 0.9627]], "relaxed_in": "r²SCAN+rVV10", "before_relaxation": {"source": "a calculated one from the Alexandria database", "space_group": "Pnma", "cell": {"a": 8.576, "b": 11.644, "c": 7.538}, "sites": [["Ba", "4c", 0.0407, 0.25, 0.1392], ["Ba", "8d", 0.1717, 0.0723, 0.6895], ["Si", "4c", 0.3952, 0.25, 0.9475]]}}, "notes_on_the_results": {"notes": ["No moments survive from a start with parallel spins."], "on_the_method": {"known_error": "On compounds with a large volume per atom in our tests, it missed measured formation enthalpies by 0.06 eV per atom and volumes by 1.7% on average. Its competing phases and elements may have used any of our builds. Put on one zero, their energies agreed within 0.13 meV per atom in nine of ten, but about one magnetic run in fifty ended in another state."}}, "run_times": {"relaxation_and_ground_state": ["The learned potential PET-MAD, first guess at the structure, which DFT may not use (16 atoms): 15 s on 4 vCPUs (AMD EPYC).", "r²SCAN+rVV10 single point (16 atoms, 18 k-points, spin-polarised): 55 s on 4 vCPUs (AMD EPYC).", "r²SCAN+rVV10 single point, 2 runs (16 atoms, 72 k-points, light settings): 9 s and 14 s (spin-polarised) on 16 vCPUs (AMD EPYC).", "r²SCAN+rVV10 relaxation, 2 runs (16 atoms): 13 s (144 k-points, 2 steps) and 30 s (72 k-points, 9 steps) on 16 vCPUs (AMD EPYC).", "r²SCAN+rVV10 single point with band energies (16 atoms, 72 k-points, bands at 89 k-points): 25 s on 16 vCPUs (AMD EPYC).", "Together these used 29 vCPU-minutes."]}}